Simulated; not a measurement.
{"formula": "Tl2US2Br4", "space_group": "C2/m", "property": "refractive index and optical absorption", "method": {"name": "r²SCAN with spin–orbit coupling, by independent particles, with the shift that would give HSE06's gap without the coupling, and without excitons, local fields or phonons", "program": "dft", "known_error": "In our tests it missed 15 measured gaps of compounds of Tl, Pb or Bi by 0.4 eV on average, mostly too low, and eight refractive indices were 4% too high."}, "notes": ["Each transition is smeared by 0.1 eV, which limits how well an onset is placed.", "In our tests on five halides of Tl or Pb, HSE06's gap with the coupling was 0.4 to 1.0 eV narrower than the measured one.", "The remaining notes are on the crystal's structure and ground state.", "Where empty 5f levels set the gap, that in r²SCAN+rVV10 can be far narrower than a hybrid functional's, and we haven't tested it against measurement.", "With spin–orbit coupling a gap in r²SCAN+rVV10 is usually too narrow, so it needn't be nearer the real one than the gap without."], "caution": "Some of these results are doubtful; see the notes after them.", "structure": {"cell": {"a": 12.373, "b": 7.365, "c": 7.64, "beta": 127.49}, "sites": [["Tl", "4i", 0.2435, 0, 0.7699], ["U", "2a", 0, 0, 0], ["S", "4i", 0.2354, 0, 0.1721], ["Br", "8j", 0.0379, 0.2574, 0.2926]], "relaxed_in": "r²SCAN+rVV10", "starting_structure": "a calculated one from the Alexandria database"}, "values": {"refractive_index_at_long_wavelengths": 2.27, "electronic_permittivity": 5.17, "refractive_index_at_589_nm": 2.47, "refractive_index_at_589_nm_by_polarisation": {"along b": 2.36, "nearly perpendicular to the ab plane": 2.43, "at 10° from a": 2.61}, "birefringence_at_long_wavelengths": 0.203, "birefringence_at_589_nm": 0.251, "abbe_number": null, "onset_of_direct_absorption_at_1_per_μm_eV": 2.33, "onset_above_band_gap_eV": 0.11, "onset_of_direct_absorption_at_10_per_μm_eV": 3.26, "direct_absorption_at_589_nm_per_μm": 0, "efficiency_of_an_ideal_solar_cell_0.5_μm_thick_by_direct_absorption_percent": 14.7}, "ground_state": {"method": "r²SCAN+rVV10", "program": "dft", "energy_above_hull_meV_per_atom": 129, "magnetic_order": "none"}, "notes_on_the_results": {"notes": ["Every transition is moved up by 1.28 eV, which without the coupling would make the least direct gap 2.57 eV, as in HSE06. The coupling narrows r²SCAN's least direct gap by 0.24 eV, to 1.05 eV, which the shift makes 2.33 eV. It narrows r²SCAN's band gap by 0.24 eV, and the same change turns the 2.46 eV in HSE06 into 2.22 eV.", "The polarisations' onsets lie close together: their spread, from where one reaches 1 per μm to where all do, is 0.01 eV.", "Up to 9 eV, the mean ε₂, smoothed by 0.1 eV, has peaks of 1.4 at 2.7 eV, 3.5 at 4.2 eV and 7.2 at 6.6 eV.", "The mean index rises by 0.2124 from 656 to 486 nm, for an Abbe number of 6.9, which doesn't count, since the crystal absorbs at or near those wavelengths.", "Sunlight (AM1.5G) offers 10.3 mA/cm² above the band gap of 2.22 eV, of which a film 500 nm thick on a mirror, with no reflection at its front, absorbs 8.4 by direct transitions. With only the radiative loss of a perfect absorber with that gap, a film's efficiency would be 14.7%. That is as uncertain as the absorption near the edge.", "Without the coupling, by the same functional and shift, absorption would reach 1 per μm at 2.68 eV, which is 0.22 eV above its band gap of 2.46 eV; the index at 589 nm would be 2.41; a film's efficiency would be 9.0%.", "With an empty 5f shell, the real absorption can begin far under HSE06's gap. UO₃'s begins about 1 eV under it (Wei et al., Chem. Sci. 16, 6744, 2025), and uranyl salts absorb from 2.5 eV (Skrodzki et al., Sci. Rep. 8, 11629, 2018), though our HSE06 gives UO₂F₂ a gap of 5.0 eV. The shift exceeds the unshifted direct gap with the coupling, so the strength of the absorption near the edge is uncertain. r²SCAN misplaces the f levels of uranium, so the transitions from or to them are unreliable."]}, "run_times": {"this_property": ["r²SCAN single point, 2 runs (9 atoms): 12 s (36 k-points) and 23 s (144 k-points) on 4 vCPUs (Intel Xeon).", "r²SCAN single point with band energies, 3 runs (9 atoms, 36 k-points): from 17 s (bands at 28 k-points) to 25 s (bands at 78 k-points) on 4 vCPUs (Intel Xeon), summing to 60 s.", "HSE06 single point with band energies (9 atoms, 60 k-points, bands at 6 k-points): 2.3 min on 16 vCPUs (Intel Xeon).", "r²SCAN+SOC single point with band energies (9 atoms, 36 k-points, with a search for the band edges over many further k-points): 21 s on 16 vCPUs (Intel Xeon).", "r²SCAN+SOC single point with independent-particle optics (9 atoms, 60 k-points, 1,620-point k-mesh for the optics, 122 empty bands): 11 min on 32 vCPUs (AMD EPYC).", "r²SCAN single point with independent-particle optics (9 atoms, 60 k-points, 1,620-point k-mesh for the optics, 101 bands): 64 s on 16 vCPUs (Intel Xeon).", "r²SCAN single point with independent-particle optics (9 atoms, 4×4×4 k-mesh, 101 bands, k·p interpolation between the k-points): 70 s on 4 vCPUs (Intel Xeon).", "Together these used 6.8 vCPU-hours."]}}